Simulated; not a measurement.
{"material": "amorphous Mg₄₅Fe₃₆Zr₁₉", "nominal_atomic_percent": {"Fe": 36.0, "Mg": 45.0, "Zr": 19.0}, "how_its_cells_were_made": "The learned potential PET-OMat-S 1.0 cooled 6 melts of about 100 atoms (starting temperature 1700 to 1800 K) at 18 to 20 K/ps, with its pressure corrected to DFT's, to 45% of their starting temperature, and then to 300 K in a few ps. VASP, in r²SCAN at one k-point, with collinear spin from a ferromagnetic start, then relaxed each glass's atoms and volume at 0 K. So fast a quench leaves more disorder than a real glass has, and the composition may really crystallise or unmix.", "caution": "Some of these results are doubtful; see the notes after them.", "cell": "Number 1 of 4. One cell's values scatter about the glass's.", "atoms_in_the_cell": {"Fe": 36, "Mg": 45, "Zr": 19}, "structure": {"method": "A learned potential's quench, relaxed in r²SCAN by VASP.", "cubic_cell_side_angstrom": 12.328, "positions_angstrom": {"Fe": [[6.83, 1.73, 12.14], [8.5, 8.57, 5.46], [8.42, 3.1, 1.07], [8.53, 2.52, 8.59], [10.52, 5.55, 10.18], [4.27, 4.36, 1.95], [9.36, 2.64, 6.34], [12.03, 5.12, 8.35], [6.56, 7.23, 5.17], [7.35, 3.98, 7.01], [5.22, 0.62, 10.9], [5.63, 10.63, 11.54], [4.65, 7.03, 9.58], [6.51, 9.24, 6.43], [2.27, 6.82, 10.71], [3.75, 8.7, 11.17], [9.69, 4.65, 7.56], [7.68, 11.87, 12.1], [8.5, 3.28, 10.98], [7.44, 10.21, 1.41], [6.55, 11.44, 7.34], [6.39, 5.74, 10.64], [6.81, 1.54, 7.2], [6.08, 2.35, 2.03], [5.23, 0.37, 5.69], [8.24, 5.02, 9.33], [8.11, 9.84, 11.0], [8.98, 8.54, 0.61], [5.35, 5.23, 8.02], [6.24, 3.99, 0.16], [0.22, 7.09, 9.53], [5.36, 6.03, 0.78], [9.01, 0.43, 7.33], [9.44, 1.33, 11.9], [6.0, 0.18, 3.51], [8.06, 7.52, 10.16]], "Mg": [[2.39, 0.68, 6.07], [11.9, 6.55, 0.03], [0.34, 1.23, 11.41], [1.0, 7.1, 6.71], [10.02, 6.61, 2.44], [1.28, 10.11, 6.17], [7.04, 4.81, 2.65], [4.33, 2.86, 6.94], [1.0, 9.21, 11.46], [3.34, 11.41, 3.83], [4.12, 10.39, 6.52], [3.95, 2.13, 3.68], [3.07, 11.39, 11.11], [5.79, 9.72, 3.77], [11.24, 7.93, 4.78], [11.35, 1.2, 1.73], [1.33, 12.05, 8.81], [3.41, 9.58, 1.4], [7.42, 7.64, 2.67], [0.41, 5.72, 3.03], [1.96, 0.29, 1.5], [2.89, 2.24, 9.81], [10.29, 11.0, 0.32], [3.92, 4.82, 11.22], [1.52, 3.52, 1.34], [10.53, 10.47, 6.03], [3.98, 2.29, 0.23], [1.13, 2.95, 7.52], [7.22, 2.38, 4.59], [0.14, 11.23, 3.64], [11.63, 4.64, 5.69], [10.07, 3.53, 3.27], [4.58, 6.86, 3.24], [12.17, 8.79, 1.9], [4.45, 0.22, 8.41], [2.53, 4.83, 5.02], [0.69, 2.25, 4.11], [5.52, 4.8, 5.16], [11.93, 9.66, 8.51], [10.86, 3.74, 0.16], [10.43, 8.5, 10.67], [2.12, 8.28, 3.95], [10.24, 0.75, 4.48], [10.42, 11.96, 9.76], [11.65, 0.76, 6.94]], "Zr": [[4.26, 7.35, 6.57], [10.82, 2.82, 9.43], [6.19, 8.21, 12.2], [2.56, 8.76, 8.87], [8.28, 0.58, 2.11], [2.62, 6.69, 0.87], [5.24, 12.08, 1.24], [7.19, 6.94, 7.74], [8.48, 5.82, 12.26], [6.02, 3.08, 9.68], [7.44, 0.16, 9.66], [9.4, 9.92, 3.15], [8.72, 5.65, 5.22], [2.72, 5.36, 8.47], [10.3, 7.18, 7.78], [8.61, 9.8, 8.23], [5.71, 9.55, 9.2], [0.87, 4.48, 10.64], [7.77, 11.6, 5.22]]}}, "density": {"method": "The volume that VASP's r²SCAN gave after the learned potential's quench.", "known_error": "Against 31 measured amorphous metals it was 3% high on average, and its root-mean-square error in a change was 9%.", "g_per_cm3": 4.29}, "notes_on_the_results": {"caution": ["Some or all of this alloy's cells have partly unmixed, into domains about as wide as a cell. So the values can depend on the cell's size, and needn't be a uniform glass's."]}}